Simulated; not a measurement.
{"formula": "YMg3Cu", "space_group": "I4mm", "property": "plasma frequency and Fermi velocity", "method": {"name": "r²SCAN", "program": "The DFT code and BoltzTraP2 26.3.1", "known_error": "In our tests on 28 metals, its plasma frequencies missed the measured ones by 13% in the median and were mostly too high, most of all in the magnets Fe and FeSn, at 1.7 and 2.6 times the measured."}, "notes": ["BoltzTraP2 interpolated the bands from 525 irreducible k-points. The sums over the Fermi surface are at 300 K, without spin–orbit coupling. The plasma frequency is Drude's, unscreened. All electrons are taken to have one mean free path λ, which isn't calculated. Correlations that make electrons heavier are left out."], "caution": "The crystal's structure or ground state is in some doubt; see the notes after the results.", "values": {"plasma_frequency_eV": 5.35, "rms_fermi_velocity_1e5_m_per_s": 6.28, "resistivity_times_mean_free_path_1e-16_ohm_m2": 11.4, "lowest_plasma_frequency_eV": 4.1, "highest_plasma_frequency_eV": 5.88, "resistivity_times_mean_free_path_along_best_axis_1e-16_ohm_m2": 9.99, "resistivity_times_mean_free_path_along_worst_axis_1e-16_ohm_m2": 16.1}, "structure": {"cell": {"a": 4.13, "c": 13.248}, "sites": [["Y", "2a", 0, 0, 0], ["Mg", "2a", 0, 0, 0.3752], ["Mg", "4b", 0, 0.5, 0.2065], ["Cu", "2a", 0, 0, 0.5709]], "relaxed_in": "r²SCAN", "starting_structure": "a calculated one from the Alexandria database"}, "ground_state": {"method": "r²SCAN", "program": "dft", "energy_above_hull_meV_per_atom": 101, "magnetic_order": "none"}, "notes_on_the_results": {"notes": ["The plasma frequency is 5.88 eV in the ab plane and 4.10 along c, with a root mean square of 5.35. On their own k-mesh, these sums have 0.63 states per eV and atom at the Fermi level.", "The resistivity times λ is 9.99 × 10⁻¹⁶ Ω m² in the ab plane and 16.1 along c, with a harmonic mean of 11.4.", "The remaining notes are on the crystal's structure and ground state.", "Another structure of this formula, one from Alexandria in space group Cmmm, lies 79 meV per atom below the crystal."]}, "run_times": {"this_property": ["r²SCAN single point with band energies, 4 runs (5 atoms, 400 k-points): from 17 s (bands at 87 k-points) to 25 s (bands at 180 k-points) on 4 vCPUs (Intel Xeon), summing to 87 s.", "r²SCAN single point with band energies (5 atoms, 400 k-points, bands at 525 k-points): 12 s on 16 vCPUs (Intel Xeon).", "BoltzTraP2, band interpolation and Boltzmann transport, 3 runs (5 atoms, 5 bands): from 9 s (180 irreducible k-points) to 11 s (525 irreducible k-points) on 4 vCPUs (AMD EPYC), summing to 30 s.", "Together these used 11 vCPU-minutes."]}}